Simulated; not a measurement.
{"formula": "C11H13NO3S", "space_group": "P-1", "property": "relaxed structure and formation energy", "method": {"name": "r²SCAN+rVV10", "program": "dft", "known_error": "On molecular and organic crystals with hydrogen in our tests, none with a Hubbard U, it put 14 formation energies 0.1 eV per atom below their measured enthalpies, and made volumes 5% too small, on average. Its competing phases and elements may have used any of our builds. Put on one zero, their energies agreed within 0.13 meV per atom in nine of ten, but about one magnetic run in fifty ended in another state."}, "notes": ["The hull is built from a list of measured and predicted phases of these elements, in the same method. Most of those were relaxed by a learned potential and then loosely by DFT, which in a few left the potential's cell as it was.", "The formation energy leaves out zero-point energy, which matters with so much hydrogen.", "The cohesive energy is relative to free atoms, and not to free molecules.", "An organic compound can lie far above the hull and still keep, since its bonds change only over high barriers.", "The groups are judged by their atoms' distances, and leave out bonds to metals.", "A label such as C1 counts that element's sites, in the structure's order.", "The formation energy is relative to graphite, H₂ molecules, O₂ molecules, N₂ molecules and orthorhombic S₈.", "Our list of phases has no other structure of this formula, so none was compared.", "In a crystal of molecules, the gap in r²SCAN+rVV10 was typically 35 to 45% narrower than by G₀W₀ in our tests."], "caution": "Some of these results are doubtful; see the notes after them.", "structure": {"cell": {"a": 7.005, "b": 7.21, "c": 11.38, "alpha": 104.1, "beta": 91.38, "gamma": 108.45}, "sites": [["C", "2i", -0.0087, 0.3026, 0.1479], ["C", "2i", 0.1265, 0.2922, 0.0455], ["C", "2i", 0.1678, 0.4246, 0.3596], ["C", "2i", 0.1914, 0.7736, 0.4314], ["C", "2i", 0.2387, 0.9622, 0.5133], ["C", "2i", 0.2345, 0.6129, 0.4599], ["C", "2i", 0.3165, 0.2474, 0.0783], ["C", "2i", 0.3354, -0.0135, 0.6273], ["C", "2i", 0.3314, 0.6389, 0.5733], ["C", "2i", 0.3828, 0.8284, 0.6565], ["C", "2i", 0.4349, 0.2146, 0.9693], ["H", "2i", 0.0518, 0.8383, 0.824], ["H", "2i", 0.0356, 0.1735, 0.9666], ["H", "2i", 0.1469, 0.6723, 0.8803], ["H", "2i", 0.1679, 0.4337, 0.0176], ["H", "2i", 0.2057, 0.086, 0.4891], ["H", "2i", 0.2736, 0.1132, 0.1138], ["H", "2i", 0.3442, 0.084, 0.8965], ["H", "2i", 0.3751, 0.132, 0.694], ["H", "2i", 0.3647, 0.5137, 0.5952], ["H", "2i", 0.4129, 0.3729, 0.1528], ["H", "2i", 0.4636, 0.8548, 0.7446], ["H", "2i", 0.4766, 0.3452, 0.9311], ["H", "2i", 0.4264, 0.8134, 1.0077], ["O", "2i", 0.128, 0.3124, 0.731], ["O", "2i", 0.2118, 0.7997, 0.203], ["O", "2i", 0.177, 0.26, 0.3623], ["N", "2i", 0.0895, 0.4619, 0.2586], ["S", "2i", 0.0805, 0.6984, 0.2796]], "relaxed_in": "r²SCAN+rVV10", "before_relaxation": {"source": "a measured one from the Crystallography Open Database", "space_group": "P-1", "cell": {"a": 7.313, "b": 7.722, "c": 11.416, "alpha": 102.76, "beta": 94.23, "gamma": 109.75}, "sites": [["C", "2i", 0.0057, 0.3113, 0.1624], ["C", "2i", 0.13, 0.2962, 0.0643], ["C", "2i", 0.1799, 0.4609, 0.3788], ["C", "2i", 0.1876, 0.7805, 0.4266], ["C", "2i", 0.2289, 0.9632, 0.4983], ["C", "2i", 0.2375, 0.6459, 0.4704], ["C", "2i", 0.313, 0.2645, 0.0991], ["C", "2i", 0.322, 0.0072, 0.6164], ["C", "2i", 0.3318, 0.6932, 0.5888], ["C", "2i", 0.3738, 0.8744, 0.6607], ["C", "2i", 0.4182, 0.2219, 0.9919], ["H", "2i", 0.0302, 0.8073, 0.8103], ["H", "2i", 0.0491, 0.1899, 0.9939], ["H", "2i", 0.1178, 0.6805, 0.8731], ["H", "2i", 0.1659, 0.4149, 0.0372], ["H", "2i", 0.1944, 0.0545, 0.4673], ["H", "2i", 0.2804, 0.1566, 0.1371], ["H", "2i", 0.3302, 0.107, 0.931], ["H", "2i", 0.3511, 0.1309, 0.6683], ["H", "2i", 0.3668, 0.6023, 0.62], ["H", "2i", 0.4036, 0.3795, 0.1608], ["H", "2i", 0.4395, 0.909, 0.742], ["H", "2i", 0.4551, 0.3299, 0.9554], ["H", "2i", 0.4631, 0.7987, 0.9794], ["O", "2i", 0.1279, 0.3432, 0.7425], ["O", "2i", 0.1935, 0.7733, 0.1951], ["O", "2i", 0.1991, 0.3172, 0.3938], ["N", "2i", 0.0984, 0.4744, 0.2695], ["S", "2i", 0.0759, 0.6834, 0.2743]]}}, "values": {"formation_energy_eV_per_atom": -0.24, "energy_above_hull_meV_per_atom": 198, "cohesive_energy_eV_per_atom": 4.78, "band_gap_eV": 3.74, "gap_is_direct": false, "least_direct_gap_eV": 3.83, "density_g_per_cm3": 1.51, "volume_Å3_per_atom": 9.06, "magnetic_order": "none", "covalent_groups_of_non_metals_per_formula_unit": {"C11H13NO3S": 1}, "dimensions_of_bonding": 0, "is_polar": false, "nearest_neighbours_Å": {"C–H": 1.08, "C–O": 1.22, "C–C": 1.38, "C–N": 1.38, "O–S": 1.44}, "neighbours": {"C1": "2 H at 1.09 Å (108° apart), 1 N at 1.46 Å and 1 C at 1.52 Å (N–C–C 114°)", "C2 and C7": "2 H at 1.09 to 1.10 Å (106° apart) and 2 C at 1.52 Å (C–C–C 112 to 113°)", "C3": "1 O at 1.22 Å, 1 N at 1.38 Å and 1 C at 1.48 Å", "C4": "2 C at 1.38 and 1.39 Å (123° apart) and 1 S at 1.76 Å", "C5, C8, C9 and C10": "1 H at 1.08 Å and 2 C at 1.38 to 1.39 Å (C–C–C 117 to 121°)", "C6": "3 C (2 at 1.39 and 1 at 1.48 Å)", "C11": "3 H at 1.09 Å and 1 C at 1.52 Å", "H1, H2, H3, H4, H5, H6, H7, H8, H9, H10, H11, H12 and H13": "1 C at 1.08 to 1.10 Å", "O1 and O2": "1 S at 1.44 Å", "O3": "1 C at 1.22 Å", "N": "2 C at 1.38 and 1.46 Å (123° apart) and 1 S at 1.68 Å", "S": "2 O at 1.44 Å (118° apart), 1 N at 1.68 Å and 1 C at 1.76 Å"}, "lowest_mixture_of_other_formulas": [{"formula": "C", "share_of_atoms": 0.353}, {"formula": "H2O", "space_group": "R-3", "share_of_atoms": 0.31, "formation_energy_eV_per_atom": -1.067, "structure_is_from": "the Materials Project"}, {"formula": "(NH4)2S", "space_group": "Fm-3m", "share_of_atoms": 0.142, "formation_energy_eV_per_atom": -0.377, "structure_is_from": "OQMD"}, {"formula": "CH4", "space_group": "I-43m", "share_of_atoms": 0.129, "formation_energy_eV_per_atom": -0.258, "structure_is_from": "the Materials Project"}, {"formula": "(NH4)2S5", "space_group": "P2_1/c", "share_of_atoms": 0.065, "formation_energy_eV_per_atom": -0.3, "structure_is_from": "the Materials Project"}], "energy_above_that_mixture_meV_per_atom": 198}, "measured": ["Measured at 153 K: a = 7.313 Å, b = 7.722 Å, c = 11.416 Å, α = 102.76°, β = 94.23° and γ = 109.75° (Yu et al., Acta Crystallographica E, 2008; COD 2218088). The relaxed volume is 10.0% smaller. In the measured cell, the relaxed fractional coordinates put the farthest atom 0.68 Å from its measured place."], "notes_on_the_results": {"notes": ["DFT reaches this structure both by itself and after a learned potential has taken the relaxation's first steps. No distortion of lower symmetry was looked for, except any that an order of spins or orbitals brings, so the crystal may be unstable against one.", "The crystal's relaxation moved far from the starting structure.", "Its volume ends 10% smaller and its cell's b ends 7% shorter than in the measured structure from which it began. The calculation leaves out thermal and zero-point expansion.", "The strongest bonds, judged by their lengths, form separate C₁₁H₁₃O₃NS groups, and the shortest contact between those is H–O at 2.17 Å. Between atoms other than H it is C–O at 3.15 Å.", "No moments survive from a start with parallel spins.", "The band gap is indirect, from the zone-boundary point k = (0.5, 0, 0) to the zone-boundary point k = (0, 0.5, 0). The least direct gap lies at the zone-boundary point k = (0, 0.5, 0). Here k is in the reciprocal axes of the conventional cell."]}, "run_times": {"relaxation_and_ground_state": ["The learned potential PET-MAD, first guess at the structure, which DFT may not use (58 atoms): 52 s on 4 vCPUs (AMD EPYC).", "r²SCAN+rVV10 single point, 2 runs (58 atoms, 18 k-points, spin-polarised): 21 to 23 s each on 16 vCPUs (Intel Xeon).", "r²SCAN+rVV10 relaxation, 5 runs (58 atoms): from 13 s (24 k-points, 2 steps) to 35 s (12 k-points, 12 steps) on 16 vCPUs (Intel Xeon), summing to 2.1 min.", "r²SCAN+rVV10 single point with band energies, 3 runs (58 atoms, 24 k-points): from 21 s (bands at 30 k-points) to 42 s (bands at 110 k-points) on 16 vCPUs (Intel Xeon), summing to 90 s.", "Together these used 73 vCPU-minutes."]}}